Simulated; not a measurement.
{"material": "amorphous Si₅₇B₄₃ oxide", "nominal_atomic_percent": {"B": 15.44, "O": 64.09, "Si": 20.47}, "how_its_cells_were_made": "The learned potential PET-MAD-S 1.6 cooled 6 melts of about 103 atoms (starting temperature 4400 to 4500 K) at 120 K/ps, with its pressure corrected to DFT's, to 45% of their starting temperature, and then to 300 K in a few ps. VASP, in r²SCAN+rVV10 without spin, then relaxed each glass's atoms and volume at 0 K. Springs kept the hot anions from pairing. So fast a quench leaves more disorder than a real glass has, and the composition may really crystallise or unmix.", "caution": "Some of these results are doubtful; see the notes after them.", "cell": "Number 2 of 6. One cell's values scatter about the glass's.", "atoms_in_the_cell": {"B": 16, "O": 66, "Si": 21}, "structure": {"method": "A learned potential's quench, last relaxed in r²SCAN+rVV10 by our DFT code.", "cubic_cell_side_angstrom": 11.359, "positions_angstrom": {"B": [[5.03, 8.85, 4.33], [10.2, 5.75, 9.58], [4.52, 4.61, 6.88], [5.66, 10.28, 6.4], [10.46, 1.2, 3.16], [6.81, 5.8, 6.93], [2.5, 8.99, 3.72], [5.87, 7.16, 2.43], [9.55, 7.12, 4.15], [9.17, 0.05, 9.36], [2.38, 5.82, 4.6], [3.79, 7.41, 9.99], [2.15, 0.48, 4.8], [6.34, 4.11, 10.42], [1.05, 9.76, 5.59], [4.73, 2.4, 9.61]], "O": [[8.05, 1.09, 5.99], [3.74, 5.48, 7.56], [9.43, 10.34, 10.18], [1.1, 10.86, 1.31], [6.79, 10.5, 7.16], [0.34, 1.54, 2.72], [9.69, 6.59, 1.11], [7.55, 1.64, 3.48], [6.91, 10.17, 10.58], [10.81, 4.56, 9.9], [0.12, 9.36, 6.53], [5.34, 3.64, 9.61], [5.7, 8.08, 3.43], [6.98, 11.27, 1.62], [4.51, 10.94, 6.76], [10.71, 6.94, 10.1], [10.05, 1.75, 4.34], [2.38, 8.78, 2.38], [9.23, 8.18, 7.61], [3.9, 6.35, 10.84], [2.52, 1.76, 5.07], [6.42, 1.35, 10.91], [2.71, 1.71, 1.51], [10.15, 7.54, 5.29], [2.73, 1.39, 7.62], [10.41, 4.71, 6.21], [9.32, 5.77, 4.0], [1.14, 6.04, 7.32], [9.05, 9.99, 5.75], [3.49, 6.29, 4.48], [2.02, 4.9, 9.5], [6.82, 6.7, 7.97], [8.59, 8.95, 0.86], [1.35, 3.48, 6.72], [9.12, 5.8, 8.78], [4.59, 8.51, 10.13], [5.83, 4.91, 6.62], [6.09, 5.02, 0.03], [8.32, 3.54, 5.1], [9.18, 8.02, 3.22], [7.97, 5.82, 6.2], [7.11, 7.0, 1.87], [9.6, 0.37, 2.45], [3.71, 9.15, 4.33], [0.82, 5.74, 0.46], [3.7, 2.16, 10.48], [1.57, 11.03, 5.73], [4.65, 10.79, 0.23], [5.79, 9.43, 5.34], [1.38, 8.95, 4.54], [4.01, 3.42, 6.43], [2.32, 0.04, 3.51], [8.89, 1.29, 9.86], [2.45, 9.34, 11.15], [9.18, 11.22, 8.02], [2.83, 7.37, 9.0], [8.03, 7.98, 9.87], [0.28, 8.35, 0.83], [1.2, 5.29, 4.8], [1.4, 3.23, 11.31], [5.05, 1.49, 8.63], [4.85, 6.38, 1.94], [3.73, 4.15, 0.91], [3.5, 10.75, 9.18], [7.61, 3.58, 10.31], [8.39, 2.09, 1.0]], "Si": [[8.49, 1.99, 4.75], [11.07, 6.94, 0.33], [8.28, 9.33, 10.69], [8.31, 7.19, 8.5], [0.63, 4.87, 6.3], [2.41, 5.95, 8.34], [3.96, 0.43, 8.05], [1.54, 9.32, 1.11], [6.2, 11.23, 0.19], [0.92, 4.61, 10.64], [3.82, 9.89, 10.5], [2.65, 2.53, 6.49], [9.98, 8.78, 6.31], [8.26, 11.03, 6.72], [8.6, 7.61, 1.76], [4.64, 5.48, 0.61], [1.64, 0.73, 2.21], [2.92, 2.84, 0.37], [8.11, 0.96, 2.13], [9.03, 4.94, 5.38], [7.89, 2.09, 10.82]]}}, "density": {"method": "The volume that VASP's r²SCAN+rVV10 gave after the learned potential's quench.", "known_error": "It was 4% from the measured density (root mean square) in 45 oxide glasses and dense films.", "g_per_cm3": 2.06}, "thermal_conductivity": {"method": "Calculated by the harmonic theory of Allen and Feldman, in r²SCAN+rVV10 without spin, by our plane-wave PAW DFT code. That relaxed the cell's atoms again at its volume, to 0.003 eV/Å, and found its force constants by perturbation theory, at 500 eV and Γ. They were interpolated to 4×4×4 wavevectors, with the long-ranged forces of the Born charges. A mode's diffusivity sums its couplings to the others by the heat flux, and we gave that sum's delta function a Gaussian's standard deviation of 1.7 meV, which is four spacings of the lower half of the modes. The modes have Bose–Einstein statistics, and the structure is frozen at every temperature. Anharmonicity, the long free paths of sound waves, any electrons' heat and a film's interfaces are left out.", "known_error": "It usually reads low, and it failed its check on films. For about 55 bulk oxide glasses at room temperature, it gave a median 0.8 of the measured value, and 0.65 to 1.1 for eight in ten. About a quarter of those were measured as diffusivities, which we multiplied by our own heat capacities. For 19 oxide and nitride films the median was 0.8 too, but that range was 0.5 to 1.6, and it predicted the changes between one laboratory's films no better than assuming none. In–Zn and In–Ga–Zn oxides read 0.45 to 0.75, and no oxide of Hf or Zr could be checked. Other temperatures are nearly unchecked, and the cold values can be much lower still, as Si₃N₄'s was at 100 K.", "cautions": ["Some of these results are doubtful; see the notes after them."], "at_300_k_w_per_m_k": 0.754, "along_x_y_and_z_at_300_k_w_per_m_k": [0.704, 0.787, 0.772], "by_temperature_w_per_m_k": {"100 K": 0.386, "150 K": 0.522, "200 K": 0.621, "250 K": 0.696, "300 K": 0.754, "400 K": 0.838, "500 K": 0.895, "600 K": 0.934}, "notes_on_the_results": {"cautions": ["In this cell, some interpolated modes away from Γ are imaginary, and are left out."]}}, "dielectric_response": {"method": "Perturbation theory in r²SCAN+rVV10 by our DFT code, on a shifted 2×2×2 mesh, with the ions' part from the harmonic modes at Γ. One soft mode can dominate that part in a cell.", "known_error": "These weren't themselves checked against measurements. In 356 oxide cells both constants were a median 2% above those of a method in VASP, whose static constant erred by about 25% against measured oxides. That one was 1.6 to 1.8 times too high for five of nine films with much La or Zr, and only 0.4 to 0.6 of the four highest measured constants, those of Nb₂O₅, SrTa₂O₆, LaLuO₃ and a bismuth borate.", "electronic_dielectric_constant": 2.13, "static_dielectric_constant": 3.64, "mean_born_charges_e": {"B": 2.2, "O": -1.56, "Si": 3.21}}, "notes_on_the_results": {"caution": ["In this cell, as last relaxed in r²SCAN+rVV10 by our DFT code, boron has only two neighbours within 2 Å at 1 of 16 sites. The learned potential's fast quench often leaves such atoms, which a real glass needn't have. In r²SCAN+rVV10, cells with them typically have a harmonic mode at 1,800 to 2,100 cm⁻¹, which cells without them lack."]}, "run_times": ["r²SCAN+rVV10 relaxation, perturbation theory with a field and Allen–Feldman sums in our DFT code (103 atoms): 429 s on 16 vCPUs (AMD EPYC)."]}